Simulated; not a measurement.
{"formula": "C14H10CuN2O8", "space_group": "P-1", "property": "electric field gradients and quadrupole couplings", "method": {"name": "r²SCAN+rVV10", "program": "dft", "known_error": "In our tests on 74 crystals, none a known magnet or with a U, 83 quadrupole couplings lay typically 10% from the measured ones, but small ones can be far off, and in four salts with nearly degenerate d orbitals Fe's Mössbauer splittings were mostly 1.6 to 3 times too large."}, "notes": ["The gradients are for atoms at rest. Vzz is the tensor's principal value of largest size. A coupling is the size of eQVzz/h, for the isotope's tabulated quadrupole moment Q (Stone, IAEA, INDC(NDS)-0833, 2021). A site's number counts its element's sites in the structure's order.", "The gradients are those of the magnetic state, whose order, uneven filling of the orbitals or slight distortion can give a site a gradient or an asymmetry that the structure's symmetry forbids. Where it makes a site's atoms differ, the largest is given. An NQR line leaves out the hyperfine field of that order, which would split it.", "Our tests had no ²H, and no ¹⁴N in a molecule. Where water or a CH₃, NH₃ or NH₄ group turns, a measured coupling is an average, and can be far smaller.", "The remaining notes are on the crystal's structure and ground state.", "r²SCAN binds monovalent Cu in oxides too weakly against divalent Cu and the metal, by about 0.1 eV for each Cu atom in our test against measurement. So it makes Cu₂O unstable against CuO and Cu, though the real one is stable.", "Without a U, the gap in r²SCAN+rVV10 of a compound with moments on an open d shell can be several times too narrow.", "r²SCAN+rVV10 can choose the wrong magnetic order, or give one to a crystal that really has none."], "caution": "Some of these results are doubtful; see the notes after them.", "values": {"sites": {"N": {"Vzz_1e21_V_per_m2": -1.91, "asymmetry": 0.85, "isotope": "14N", "quadrupole_coupling_size_MHz": 0.946, "highest_NQR_line_MHz": 0.912}, "H1": {"Vzz_1e21_V_per_m2": 2.75, "asymmetry": 0.05, "isotope": "2H", "quadrupole_coupling_size_MHz": 0.19, "highest_NQR_line_MHz": 0.145}, "H2": {"Vzz_1e21_V_per_m2": 2.64, "asymmetry": 0.07, "isotope": "2H", "quadrupole_coupling_size_MHz": 0.182, "highest_NQR_line_MHz": 0.14}, "H3": {"Vzz_1e21_V_per_m2": 2.41, "asymmetry": 0.09, "isotope": "2H", "quadrupole_coupling_size_MHz": 0.166, "highest_NQR_line_MHz": 0.128}, "H4": {"Vzz_1e21_V_per_m2": 2.81, "asymmetry": 0.07, "isotope": "2H", "quadrupole_coupling_size_MHz": 0.194, "highest_NQR_line_MHz": 0.149}, "H5": {"Vzz_1e21_V_per_m2": 2.71, "asymmetry": 0.08, "isotope": "2H", "quadrupole_coupling_size_MHz": 0.187, "highest_NQR_line_MHz": 0.144}, "Cu": {"Vzz_1e21_V_per_m2": -6.73, "asymmetry": 0.43, "Vzz_axis": "at 90° to its shortest bond (to O)", "isotope": "63Cu", "quadrupole_coupling_size_MHz": 35.8, "highest_NQR_line_MHz": 18.4}, "C1": {"Vzz_1e21_V_per_m2": -3.66, "asymmetry": 0.87}, "C2": {"Vzz_1e21_V_per_m2": -3.69, "asymmetry": 0.85}, "C3": {"Vzz_1e21_V_per_m2": 3.2, "asymmetry": 0.25}, "C4": {"Vzz_1e21_V_per_m2": 3.29, "asymmetry": 0.31}, "C5": {"Vzz_1e21_V_per_m2": 3.74, "asymmetry": 0.41}, "C6": {"Vzz_1e21_V_per_m2": 3.47, "asymmetry": 0.35}, "C7": {"Vzz_1e21_V_per_m2": 3.66, "asymmetry": 0.45}, "O1": {"Vzz_1e21_V_per_m2": 9.44, "asymmetry": 0.81, "isotope": "17O", "quadrupole_coupling_size_MHz": 5.85, "highest_NQR_line_MHz": 1.59}, "O2": {"Vzz_1e21_V_per_m2": -13.8, "asymmetry": 0.14, "isotope": "17O", "quadrupole_coupling_size_MHz": 8.54, "highest_NQR_line_MHz": 2.55}, "O3": {"Vzz_1e21_V_per_m2": 9.47, "asymmetry": 0.81, "isotope": "17O", "quadrupole_coupling_size_MHz": 5.86, "highest_NQR_line_MHz": 1.6}, "O4": {"Vzz_1e21_V_per_m2": -12.8, "asymmetry": 0.25, "isotope": "17O", "quadrupole_coupling_size_MHz": 7.93, "highest_NQR_line_MHz": 2.35}}}, "structure": {"cell": {"a": 3.586, "b": 9.893, "c": 10.113, "alpha": 114.38, "beta": 99.92, "gamma": 95.54}, "sites": [["N", "2i", 0.0404, 0.365, 0.6662], ["H", "2i", 0.0022, 0.6208, 0.1275], ["H", "2i", 0.0828, 0.3429, 0.4574], ["H", "2i", 0.2092, 0.4728, 0.713], ["H", "2i", 0.3009, 0.9167, 0.6713], ["H", "2i", 0.3852, 0.878, 0.2341], ["Cu", "1a", 0, 0, 0], ["C", "2i", 0.0358, 0.7128, 0.4826], ["C", "2i", 0.0791, 0.6925, 0.2463], ["C", "2i", 0.2489, 0.8575, 0.5511], ["C", "2i", 0.2921, 0.837, 0.3093], ["C", "2i", 0.3414, 0.2803, 0.2024], ["C", "2i", 0.3843, 0.9225, 0.4647], ["C", "2i", 0.4661, 0.2575, 0.0567], ["O", "2i", 0.1182, 0.167, 0.1952], ["O", "2i", 0.3255, 0.6388, 0.9471], ["O", "2i", 0.3416, 0.1243, 0.9485], ["O", "2i", 0.461, 0.4013, 0.3151]], "relaxed_in": "r²SCAN+rVV10", "starting_structure": "a measured one from the Crystallography Open Database"}, "ground_state": {"method": "r²SCAN+rVV10", "program": "dft", "energy_above_hull_meV_per_atom": 193, "magnetic_order": "ferromagnetic", "kind_of_order_is_decided_in_this_method": false}, "notes_on_the_results": {"notes": ["By Löwdin's projections, Cu's d orbitals hold 9.30 electrons, and dxy + dx²−y² − (dxz + dyz)/2 − dz² is −0.58, with z along the axis of Vzz. These counts move charge from anions to cations, so they compare only between sites with like neighbours, and to about 0.03 electron. A positive imbalance makes Vzz more positive, but uneven p orbitals, which aren't counted, often outweigh it.", "Where the asymmetry is near 1, Vzz's sign and axis say little.", "The remaining notes are on the crystal's structure and ground state.", "The magnetic order is undecided, since the lowest states are too close to rank with confidence."]}, "run_times": {"this_property": ["r²SCAN+rVV10 single point with electric field gradients (35 atoms, 160 k-points, spin-polarised): 56 s on 16 vCPUs (AMD EPYC).", "r²SCAN+rVV10 single point (35 atoms, 160 k-points, spin-polarised): 68 s on 16 vCPUs (AMD EPYC).", "Together these used 33 vCPU-minutes."]}}